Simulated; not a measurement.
{"formula": "FeZrF6", "space_group": "P-1", "property": "Raman spectrum", "method": {"name": "harmonic modes at Γ, from force constants by displacements in r²SCAN+U", "program": "The DFT code, with our own scripts for the modes and their symmetries", "known_error": "In our tests on 11 magnets with a gap, ten of them with a U, half of 62 measured Raman lines were met within 1.2%, and nine in ten within 3.8%."}, "notes": ["Only a few kinds of bond are examined in naming a mode's motion, so it may also stretch others.", "Scattering by magnons is left out.", "The remaining notes are on the crystal's structure and ground state.", "In our tests on five chlorides and bromides, the gap in r²SCAN with a U was up to 1.5 eV too narrow. We have tested no fluoride, whose gap may be several eV too narrow.", "r²SCAN+U can choose the wrong magnetic order, or give one to a crystal that really has none.", "With a U, an order of the d orbitals can distort a crystal far more than it really does."], "values": {"lines_allowed_by_symmetry": 9, "strongest_line_cm-1": null, "strongest_line_percent_of_area": null, "strongest_line_efficiency_1e-9_per_cm_per_sr": null, "total_efficiency_1e-9_per_cm_per_sr": null, "lines": [{"frequency_cm-1": 74, "symmetry": "Ag", "kinetic_energy_and_motion": "F 100%"}, {"frequency_cm-1": 75, "symmetry": "Ag", "kinetic_energy_and_motion": "F 100%"}, {"frequency_cm-1": 147, "symmetry": "Ag", "kinetic_energy_and_motion": "F 100%"}, {"frequency_cm-1": 225, "symmetry": "Ag", "kinetic_energy_and_motion": "F 100%"}, {"frequency_cm-1": 230, "symmetry": "Ag", "kinetic_energy_and_motion": "F 100%"}, {"frequency_cm-1": 242, "symmetry": "Ag", "kinetic_energy_and_motion": "F 100%"}, {"frequency_cm-1": 440, "symmetry": "Ag", "kinetic_energy_and_motion": "F 100%; stretches Zr–F and Fe–F"}, {"frequency_cm-1": 480, "symmetry": "Ag", "kinetic_energy_and_motion": "F 100%; stretches Zr–F and Fe–F"}, {"frequency_cm-1": 634, "symmetry": "Ag", "kinetic_energy_and_motion": "F 100%; stretches Zr–F and Fe–F"}], "optical_modes_by_where_symmetry_allows_them": {"Raman": "9Ag", "infrared": "12Au"}}, "structure": {"cell": {"a": 5.452, "b": 5.506, "c": 5.688, "alpha": 90.55, "beta": 118.15, "gamma": 119.57}, "sites": [["Fe", "1a", 0, 0, 0], ["Zr", "1g", 0, 0.5, 0.5], ["F", "2i", 0.0839, 0.8356, 0.7477], ["F", "2i", 0.0937, 0.7473, 0.2574], ["F", "2i", 0.4908, 0.6544, 0.745]], "relaxed_in": "r²SCAN+U (U = 2.5 eV on Fe)", "starting_structure": "a calculated one from the Materials Project"}, "ground_state": {"method": "r²SCAN+U", "program": "dft", "energy_above_hull_meV_per_atom": 20, "magnetic_order": "antiferromagnetic"}, "notes_on_the_results": {"notes": ["The lines' areas aren't calculated. The DFT code gives a magnet's only in a GGA, and in PBEsol without a U this one has no gap, or almost none.", "A separate calculation of its harmonic spectrum, by frozen waves, found no imaginary mode at its own wavevectors.", "The remaining notes are on the crystal's structure and ground state.", "The crystal's relaxation began in space group R-3 with 8 atoms in the primitive cell, and didn't keep that symmetry."]}, "run_times": {"this_property": ["r²SCAN+U finite-difference Γ-point phonons with their ground state (16 atoms, 40 k-points, spin-polarised): 28 min on 16 vCPUs (AMD EPYC).", "PBEsol single point (16 atoms, 40 k-points, spin-polarised): 31 s on 4 vCPUs (AMD EPYC).", "Together these used 7.5 vCPU-hours."]}}